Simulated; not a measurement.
{"formula": "Y2Au4ZnIn", "space_group": "P4/mmm", "property": "optical response and colour of a metal", "method": {"name": "r²SCAN", "program": "dft", "known_error": "In our tests on 21 metals, its reflectance near 633 nm missed the measured one by 4 percentage points in the median, but by 19 to 28 in copper, TiN and AuAl₂, and in an earlier test by 38 in VN."}, "notes": ["The spectrum is that of independent particles, without local fields or spin–orbit coupling. The free electrons' damping isn't calculated, but taken as 0.1 eV. The transitions between bands are smeared by 0.1 eV, and their lifetimes, which would smooth peaks and dips, are left out.", "A reflectance is a flat surface's at normal incidence, and the colour is that of its mirror reflection in daylight. They and ε are means over polarisations. The film is free-standing and has that mean ε, and the sunlight is AM1.5G. The sphere is far smaller than the wavelength, and a value for a range is a mean over photon energy.", "r²SCAN puts the filled d bands of Au too high, so any transitions from them begin too low, in a true metal by some tenths of an eV.", "The lowest plasmon is taken as the first energy at which ε₁ rises through zero with an ε₂ under 2, or under 5 if that zero is sharp. The strongest peak of energy loss can lie far higher. Over 8 eV ε₁ often grazes zero, so the plasmon can be many eV wide, and another zero could have counted. Its energy hasn't been tested against measurement."], "values": {"unscreened_plasma_energy_of_free_electrons_eV": 6.16, "least_unscreened_plasma_energy_over_polarisations_eV": 6.08, "polarisation_of_plasmon_and_onset": "none, as they are those of the mean ε", "lowest_plasmon_eV": 12.27, "interband_onset_eV": null, "reflectance_percent": {"450 nm": 50, "550 nm": 74, "633 nm": 78, "650 nm": 78}, "permittivity_at_633_nm": {"ε1": -17, "ε2": 11}, "interband_ε2": {"0.5 eV": 78, "0.75 eV": 51, "1 eV": 35, "1.25 eV": 25, "1.5 eV": 20, "2 eV": 9.6, "3 eV": 5.7, "5 eV": 6.9}, "plasmonic_quality_−ε1/ε2_at_633_nm": 1.5, "colour_CIELAB": {"L*": 89, "a*": -3, "b*": 19, "C*": 20}, "sunlight_absorbed_by_an_opaque_piece_percent": 26, "daylight_through_a_10_nm_film_percent": 41, "width_of_hyperbolic_range_eV": 0.0, "absorption_of_a_small_sphere_in_water_um2_per_um3": {"400 to 700 nm": 31, "700 to 1350 nm": 3.2}, "mean_interband_ε2_from_800_to_2500_nm": 39}, "structure": {"cell": {"a": 4.864, "c": 6.852}, "sites": [["Y", "1a", 0, 0, 0], ["Y", "1d", 0.5, 0.5, 0.5], ["Au", "4i", 0, 0.5, 0.2615], ["Zn", "1b", 0, 0, 0.5], ["In", "1c", 0.5, 0.5, 0]], "relaxed_in": "r²SCAN", "starting_structure": "a calculated one from the Open Quantum Materials Database"}, "ground_state": {"method": "r²SCAN", "program": "dft", "energy_above_hull_meV_per_atom": 41, "magnetic_order": "none"}, "notes_on_the_results": {"notes": ["The free electrons' plasma energy is 6.16 eV (6.1 across c and 6.3 along c). The mean ε₁ first rises through zero at 3.60 eV, but with an ε₂ of 6.2 that is too damped to count as a plasmon. The lowest zero that is sharp, or has little loss, is the plasmon at 12.27 eV.", "Up to 8 eV, the mean ε₂ of the transitions between bands has a local peak of 8.0 at 4.7 eV. It is already over 1 at 0.3 eV, the lowest energy that is looked at, so no onset is given. A clear window, in which it stays under 1 just above the plasmon, is looked for only where the plasmon lies under 5 eV.", "At 633 nm, depending on the polarisation, it reflects 77% across c and 80% along c, a contrast of 2 points by the unrounded values.", "Between 0.5 and 5 eV, a small sphere of it in water absorbs with its most prominent peak at 2.76 eV, where its cross-section for each volume is 53 μm² per μm³ and ε is −3.4 + 5.4i. By 5 eV that cross-section has risen further, to 68. The sphere's plasmon needs ε₁ near −3.5 and a small ε₂."]}, "run_times": {"this_property": ["r²SCAN single point with independent-particle optics (8 atoms, 392 k-points, 196-point k-mesh for the optics, 121 bands, k·p interpolation between the k-points): 89 s on 4 vCPUs (Intel Xeon)."]}}